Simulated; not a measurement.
{"formula": "Pt9Ga3B4", "space_group": "P-62c", "property": "vacancy", "of": {"defect": "Pt vacancy", "site": ["Pt", "12i", 0.1847, 0.7252, 0.0223], "charge": 0}, "method": {"name": "r²SCAN supercell, relaxed in a fixed cell", "program": "dft", "known_error": "In 25 pure metals the vacancy's energy was 0.3 eV from the measured one on average and up to 1.1 eV off; no alloy or metallic compound was checked, and of magnetic compounds only two oxides, whose O vacancies were 0.3 and 0.9 eV too high."}, "notes": ["It is in a supercell of 96 atoms that repeats every 10.9 Å.", "In the compound the chemical potential of Pt is at most its element's, and wherever it is lower, the vacancy costs less by as much.", "An element's sites are numbered in the order in which the structure lists them.", "The values leave out spin–orbit coupling."], "structure": {"cell": {"a": 8.729, "c": 6.54}, "sites": [["Pt", "6h", 0.1852, 0.0073, 0.25], ["Pt", "12i", 0.1847, 0.7252, 0.0223], ["Ga", "6h", 0.4929, 0.0574, 0.25], ["B", "2c", "1/3", "2/3", 0.25], ["B", "6g", 0.8199, 0, 0]], "relaxed_in": "r²SCAN", "starting_structure": "a measured one from the Crystallography Open Database"}, "values": {"formation_energy_with_its_atom_put_in_its_element_eV": 1.44, "the_same_with_no_atom_moved_eV": 1.97, "element_as": "fcc Pt (space group Fm-3m)", "change_of_net_moment_muB": 0.0}, "ground_state": {"method": "r²SCAN", "program": "dft", "energy_above_hull_meV_per_atom": 0, "magnetic_order": "none"}, "notes_on_the_results": {"notes": ["Of the sites that DFT relaxed, the cheapest is Pt2.", "Relaxing moves the nearest atoms: 2 B by between 0.09 Å inwards and 0.02 Å outwards; 1 Ga by 0.24 Å inwards.", "A learned potential (PET-OMat) gave DFT its first guesses, and found no other low minimum by pushing the atoms around this vacancy. Also relaxed: Pt1, 0.39 eV higher (its largest move is Ga's 0.48 Å). That comparison is only on the relaxation's coarser k-points."]}, "run_times": {"this_property": ["The learned potential PET-OMat, relaxations of a supercell with a vacancy (95 atoms, 2 defect positions): 58 s on 16 vCPUs (AMD EPYC).", "r²SCAN relaxation in a fixed cell, 4 runs (3×3×3 k-mesh): from 4.2 min (96 atoms, 4 steps) to 8.0 min (95 atoms, 6 steps) on 16 vCPUs (Intel Xeon), summing to 22 min.", "r²SCAN single point, 10 runs: from 1.7 min (95 atoms, 3×3×3 k-mesh) to 12 min (95 atoms, 112 k-points) on 16 vCPUs, summing to 57 min.", "r²SCAN single point (32 atoms, 81 k-points): 66 s on 4 vCPUs (Intel Xeon).", "Together these used 21 vCPU-hours.", "Its runs, timed or not, include those on the perfect crystal, but not any shared ones behind its element's energy."]}}